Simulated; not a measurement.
{"material": "amorphous SiO₂/largely crystalline HfO₂ with an oxide layer of 50% Ce and 50% Ga", "family": "dipole layers between amorphous silica and largely crystalline hafnia", "design": {"dopant": "Ce", "codopant": "Ga", "share": 50}, "added_cations_1e14_per_cm2": {"Ce": 3.63, "Ga": 3.63}, "method": "Learned potentials made this structure. NEP89 quenched the two films, and PET-MAD relaxed them, and then, with every mass set to 25 u, melted the middle of the stack at 5000 K, held it at 3200 K for 4.5 ps, cooled it to 1400 K in 9 ps and then to 100 K, and relaxed it. r²SCAN at 500 eV (PAW, Γ point, dipole correction) then relaxed it for up to 12 steps, towards 0.12 eV/Å. Atoms tagged 0 stayed where the potentials put them, and those tagged 2 moved as one body. The undoped stacks' and crystalline oxides' values were calculated beforehand in the DFT code, with the same PAW files. A threshold shift is the vacuum step of a blank, which is the same stack with a layer of HfO₂, less this stack's.", "check_against_measurements": "This method missed its check: for six elements, differences between mean shifts were 0.32 V off, where 0.25 was allowed and predicting no change gives 0.44. That supports a large change's direction, and not its size. The other quantities are unchecked. No measured shift was compared for Ce. No measured shift was compared for Ga.", "limits": "There is no silicon channel, gate metal or fixed charge, and the layer was put at the interface by hand. The potentials have no explicit long-range electrostatics. PET-MAD's energies favour large dipoles more than r²SCAN's do, so it probably exaggerates differences between layers. The slab's free faces can set its gap. The melt's height is fixed by an assumed volume for each oxide, which the added thickness mostly repeats.", "note": "This is one small glass. Its step scatters from glass to glass by 0.6 to 1.2 V, depending on the layer, so only the mean of many is a prediction. A state's shares are as the DFT code divides it among the atoms, and another division would give other shares.", "zero_of_the_shifts": "The blank only adds HfO₂ to HfO₂, which should shift nothing, yet its vacuum step lies 0.26 ± 0.05 V from that of the stack with no layer, for an unknown cause. So the zero of these shifts is unsure by about that much, and those from the blank were mostly more negative than the measured ones. This layer's mean shift is negative from the blank and positive from the stack with no layer, so the calculation doesn't show which way it moves a threshold.", "threshold_shift_of_all_cells_V": {"mean": -0.253, "standard_error": 0.059, "cells": 126, "mean_from_the_stack_with_no_layer": 0.024}, "r2SCAN": {"vacuum_step_hafnia_less_silica_eV": -0.203, "slab_gap_eV": 0.504, "highest_filled_state_shares": {"O": 0.96, "Si": 0.0, "Hf": 0.04, "Ga": 0.0, "Ce": 0.0}, "lowest_empty_state_shares": {"O": 0.03, "Si": 0.0, "Hf": 0.0, "Ga": 0.0, "Ce": 0.97}, "threshold_shift_V": -1.259, "largest_force_left_eV_per_angstrom": 0.093, "dopants": {"Ce": {"effective_coordination_number": 4.34, "oxygen_bond_angstrom": 2.175, "share_of_its_oxygens_on_Si": 0.12, "share_of_its_oxygens_on_Hf": 0.81}, "Ga": {"effective_coordination_number": 4.29, "oxygen_bond_angstrom": 1.878, "share_of_its_oxygens_on_Si": 0.31, "share_of_its_oxygens_on_Hf": 0.62}}, "Si_O_Si_bridges": 42, "oxygens_on_one_Si": 12, "O_O_bonds": 0}, "structure_from_the_learned_potentials": {"cell_angstrom": [10.5, 10.5, 29.0], "elements": "O Si O O O O O O O O O O O Si Si Si O O Si Si O O O O Si Si O Si Si O Si O Si O O O O Si O Si Si O O O Si O O O O O Si O O O O O O O Si O Si O Si O O Si Si Si Si O O O Hf O O Hf Hf O O O O O O O O O O O O Hf O O O Hf O Hf O O O O O O Hf O Hf O O Hf Hf Hf O O Hf O O O Hf Hf O O O O Hf O Hf Hf O Hf O Hf O Hf O O Hf Hf O O O Hf O O O Hf O Ga Ce O O O Ce Ga O Ga O O O Ce O O Ga O O O Ce O", "tags": "0110011100010000110011011111000110010011100000101001011000011110001100111112112222211121222111121121222111221121222211221121212211222112221112121111111111111111111111", "positions_angstrom": [[9.02, 7.674, 6.043], [9.095, 6.8, 11.824], [0.562, 7.813, 10.269], [6.569, 7.898, 8.652], [5.704, 0.952, 7.694], [8.226, 0.026, 13.05], [10.329, 5.673, 11.935], [2.634, 1.789, 9.695], [7.184, 9.766, 6.105], [5.627, 4.313, 5.477], [6.888, 3.154, 7.361], [1.31, 3.393, 11.485], [9.786, 10.264, 6.002], [10.114, 6.482, 6.381], [3.222, 9.884, 6.323], [6.782, 3.162, 5.733], [1.872, 9.883, 10.126], [1.618, 8.854, 12.456], [4.653, 4.762, 6.742], [9.652, 3.538, 6.017], [5.557, 5.904, 10.299], [1.54, 5.359, 9.991], [3.261, 10.345, 7.875], [5.745, 2.342, 9.763], [5.192, 4.715, 11.326], [1.855, 6.919, 9.853], [3.731, 7.531, 13.378], [0.732, 9.224, 11.084], [9.175, 4.836, 8.639], [6.327, 1.685, 5.242], [5.993, 0.391, 6.17], [7.56, 9.698, 10.502], [3.214, 8.378, 12.102], [0.166, 2.249, 5.876], [3.303, 5.57, 6.318], [9.681, 8.076, 12.605], [5.41, 5.811, 7.708], [2.508, 6.942, 6.735], [4.079, 9.644, 11.742], [6.547, 2.175, 11.182], [7.904, 8.567, 9.409], [2.224, 7.022, 8.327], [3.272, 8.268, 6.242], [9.987, 6.098, 7.973], [8.67, 9.215, 6.533], [1.891, 0.118, 5.701], [8.533, 7.36, 10.372], [4.352, 3.371, 7.579], [5.815, 1.431, 12.435], [10.084, 5.055, 5.57], [0.534, 0.724, 6.405], [9.698, 4.173, 9.998], [1.067, 7.062, 6.023], [3.034, 1.841, 12.41], [6.574, 3.791, 11.533], [8.748, 9.251, 8.155], [8.274, 3.358, 5.161], [9.363, 3.619, 7.6], [5.638, 2.512, 8.167], [3.847, 3.896, 10.937], [8.496, 0.131, 11.481], [5.111, 5.104, 12.916], [0.45, 4.606, 10.893], [4.597, 10.316, 5.602], [0.81, 0.624, 8.034], [6.348, 6.304, 8.908], [2.729, 2.669, 11.067], [7.691, 7.512, 19.082], [2.168, 0.381, 8.924], [7.698, 5.417, 8.903], [10.043, 10.292, 11.103], [3.053, 7.288, 10.886], [9.104, 9.41, 16.254], [6.39, 0.628, 18.458], [1.698, 6.608, 19.173], [1.999, 0.891, 23.406], [1.919, 10.012, 19.617], [9.028, 6.807, 19.786], [3.748, 7.29, 23.838], [3.748, 10.097, 23.778], [7.247, 10.099, 23.786], [7.25, 2.04, 23.837], [3.749, 4.848, 23.784], [6.869, 8.569, 19.972], [3.817, 3.704, 20.257], [4.032, 5.411, 18.448], [8.989, 4.894, 21.83], [7.894, 2.784, 13.828], [8.998, 7.615, 22.022], [8.998, 0.893, 23.408], [5.497, 10.142, 21.825], [1.03, 1.223, 19.248], [8.675, 3.179, 18.15], [5.224, 9.604, 19.003], [2.1, 3.8, 17.842], [1.999, 6.142, 23.411], [7.285, 9.54, 15.553], [10.188, 3.683, 15.688], [8.988, 10.143, 21.824], [3.261, 8.461, 15.84], [7.246, 4.85, 23.792], [5.498, 4.894, 21.829], [5.5, 0.892, 23.41], [5.751, 3.468, 18.059], [7.056, 4.595, 13.633], [0.396, 8.814, 20.187], [3.748, 2.038, 23.836], [0.249, 3.478, 22.31], [9.654, 5.602, 15.784], [2.215, 4.798, 19.61], [1.996, 4.89, 21.828], [7.262, 3.774, 20.236], [3.75, 8.728, 22.307], [1.999, 2.363, 22.019], [5.499, 7.615, 22.025], [1.996, 10.138, 21.823], [2.175, 10.063, 16.261], [8.893, 4.733, 19.566], [0.246, 10.097, 23.776], [0.25, 7.29, 23.836], [9.917, 5.699, 17.72], [5.539, 8.356, 17.548], [0.249, 8.727, 22.306], [0.295, 1.819, 13.571], [7.249, 3.483, 22.313], [0.108, 7.556, 18.662], [7.25, 7.291, 23.839], [3.749, 3.479, 22.31], [0.251, 3.982, 19.962], [5.521, 4.72, 19.656], [0.25, 2.038, 23.835], [8.997, 6.144, 23.414], [5.501, 2.365, 22.024], [6.928, 6.08, 18.86], [7.077, 2.089, 17.412], [5.5, 6.143, 23.414], [8.999, 2.367, 22.022], [0.248, 4.848, 23.781], [8.7, 1.128, 16.027], [6.898, 0.729, 14.388], [3.307, 10.312, 18.024], [1.999, 7.612, 22.021], [8.565, 8.34, 17.929], [7.248, 8.732, 22.31], [3.678, 9.034, 20.193], [4.154, 0.45, 13.008], [4.018, 3.99, 16.764], [0.896, 6.345, 14.632], [0.782, 9.222, 17.676], [4.319, 5.726, 15.492], [2.902, 5.558, 13.908], [9.502, 2.315, 14.658], [5.317, 10.044, 14.189], [1.918, 1.972, 14.295], [9.305, 7.614, 15.419], [0.4, 9.569, 15.131], [7.739, 5.235, 15.336], [0.327, 2.508, 17.77], [2.786, 3.599, 14.774], [8.048, 1.632, 10.982], [0.228, 8.045, 14.111], [1.395, 1.492, 16.266], [2.98, 0.487, 14.551], [6.034, 2.108, 15.718], [5.212, 8.172, 15.486], [7.916, 6.011, 12.607]]}, "structure_after_r2SCAN": {"cell_angstrom": [10.5, 10.5, 29.0], "elements": "O Si O O O O O O O O O O O Si Si Si O O Si Si O O O O Si Si O Si Si O Si O Si O O O O Si O Si Si O O O Si O O O O O Si O O O O O O O Si O Si O Si O O Si Si Si Si O O O Hf O O Hf Hf O O O O O O O O O O O O Hf O O O Hf O Hf O O O O O O Hf O Hf O O Hf Hf Hf O O Hf O O O Hf Hf O O O O Hf O Hf Hf O Hf O Hf O Hf O O Hf Hf O O O Hf O O O Hf O Ga Ce O O O Ce Ga O Ga O O O Ce O O Ga O O O Ce O", "tags": "0110011100010000110011011111000110010011100000101001011000011110001100111112112222211121222111121121222111221121222211221121212211222112221112121111111111111111111111", "positions_angstrom": [[9.02, 7.674, 6.043], [9.13, 6.905, 11.798], [0.554, 7.861, 10.243], [6.569, 7.898, 8.652], [5.704, 0.952, 7.694], [8.255, 0.206, 13.002], [10.329, 5.742, 11.945], [2.657, 1.807, 9.655], [7.184, 9.766, 6.105], [5.627, 4.313, 5.477], [6.888, 3.154, 7.361], [1.316, 3.425, 11.396], [9.786, 10.264, 6.002], [10.114, 6.482, 6.381], [3.222, 9.884, 6.323], [6.782, 3.162, 5.733], [1.853, 9.896, 10.126], [1.641, 8.988, 12.438], [4.653, 4.762, 6.742], [9.652, 3.538, 6.017], [5.542, 5.998, 10.293], [1.575, 5.451, 10.065], [3.261, 10.345, 7.875], [5.742, 2.399, 9.76], [5.18, 4.802, 11.303], [1.873, 7.003, 9.858], [3.81, 7.799, 13.334], [0.667, 9.266, 11.086], [9.175, 4.836, 8.639], [6.327, 1.685, 5.242], [5.993, 0.391, 6.17], [7.569, 9.748, 10.496], [3.246, 8.588, 12.037], [0.166, 2.249, 5.876], [3.303, 5.57, 6.318], [9.784, 8.24, 12.455], [5.41, 5.811, 7.708], [2.508, 6.942, 6.735], [4.098, 9.86, 11.678], [6.59, 2.318, 11.146], [7.887, 8.597, 9.404], [2.224, 7.022, 8.327], [3.272, 8.268, 6.242], [9.987, 6.098, 7.973], [8.67, 9.215, 6.533], [1.891, 0.118, 5.701], [8.537, 7.395, 10.345], [4.352, 3.371, 7.579], [5.865, 1.618, 12.421], [10.084, 5.055, 5.57], [0.534, 0.724, 6.405], [9.713, 4.229, 10.008], [1.067, 7.062, 6.023], [3.085, 2.007, 12.36], [6.593, 3.931, 11.492], [8.748, 9.251, 8.155], [8.274, 3.358, 5.161], [9.363, 3.619, 7.6], [5.638, 2.512, 8.167], [3.857, 3.986, 10.85], [8.503, 0.241, 11.421], [5.084, 5.234, 12.875], [0.457, 4.672, 10.901], [4.597, 10.316, 5.602], [0.81, 0.624, 8.034], [6.348, 6.304, 8.908], [2.746, 2.751, 10.983], [7.681, 8.052, 18.973], [2.168, 0.381, 8.924], [7.698, 5.417, 8.903], [10.048, 10.415, 11.031], [3.066, 7.421, 10.892], [9.212, 9.841, 16.147], [6.334, 1.195, 18.358], [1.708, 7.149, 19.011], [1.98, 1.477, 23.282], [1.919, 10.549, 19.549], [9.008, 7.334, 19.68], [3.729, 7.876, 23.714], [3.729, 10.683, 23.654], [7.228, 10.684, 23.662], [7.231, 2.626, 23.712], [3.73, 5.433, 23.659], [6.903, 9.136, 19.874], [3.794, 4.271, 20.111], [4.013, 5.896, 18.264], [8.969, 5.48, 21.706], [8.001, 3.043, 13.722], [8.978, 8.201, 21.898], [8.978, 1.479, 23.284], [5.478, 10.728, 21.7], [1.062, 1.765, 19.192], [8.688, 3.669, 18.05], [5.242, 10.145, 18.972], [2.012, 4.324, 17.742], [1.98, 6.728, 23.286], [7.338, 9.942, 15.549], [10.207, 4.104, 15.578], [8.968, 10.728, 21.7], [3.307, 8.832, 15.814], [7.227, 5.435, 23.668], [5.478, 5.479, 21.705], [5.48, 1.478, 23.286], [5.76, 3.986, 17.917], [7.037, 4.774, 13.642], [0.388, 9.352, 20.058], [3.729, 2.624, 23.712], [0.23, 4.064, 22.186], [9.599, 6.0, 15.716], [2.158, 5.34, 19.51], [1.977, 5.475, 21.704], [7.234, 4.332, 20.1], [3.731, 9.313, 22.183], [1.98, 2.949, 21.894], [5.48, 8.2, 21.901], [1.977, 10.724, 21.699], [2.203, 10.448, 16.193], [8.891, 5.261, 19.472], [0.227, 10.683, 23.652], [0.23, 7.876, 23.712], [9.878, 6.175, 17.629], [5.55, 8.884, 17.521], [0.23, 9.312, 22.182], [0.362, 2.128, 13.503], [7.229, 4.069, 22.189], [0.085, 8.079, 18.574], [7.231, 7.877, 23.714], [3.73, 4.064, 22.186], [0.236, 4.517, 19.858], [5.518, 5.263, 19.534], [0.231, 2.624, 23.711], [8.978, 6.73, 23.289], [5.482, 2.951, 21.9], [6.877, 6.648, 18.748], [7.09, 2.603, 17.309], [5.48, 6.729, 23.29], [8.98, 2.952, 21.898], [0.228, 5.434, 23.657], [8.827, 1.525, 16.003], [6.95, 1.021, 14.317], [3.286, 10.797, 17.928], [1.979, 8.198, 21.896], [8.569, 8.836, 17.813], [7.229, 9.318, 22.186], [3.667, 9.569, 20.091], [4.2, 0.647, 12.973], [3.943, 4.38, 16.74], [0.914, 6.665, 14.569], [0.661, 9.735, 17.51], [4.27, 6.056, 15.406], [2.895, 5.877, 13.812], [9.6, 2.662, 14.602], [5.374, 10.282, 14.149], [1.99, 2.273, 14.212], [9.311, 8.001, 15.294], [0.477, 9.918, 14.969], [7.682, 5.512, 15.318], [0.299, 2.942, 17.665], [2.806, 3.937, 14.66], [8.062, 1.733, 10.892], [0.278, 8.36, 14.027], [1.438, 1.9, 16.173], [3.081, 0.82, 14.537], [6.13, 2.515, 15.566], [5.261, 8.502, 15.489], [7.949, 6.195, 12.648]]}, "run_times": ["melt and quench of 2 cells with the learned potential PET-MAD, 64 runs (166 atoms): 2,570 to 5,156 s each on 4 vCPUs (AMD EPYC, Intel Xeon).", "r²SCAN relaxation, 128 runs (166 atoms): 388 to 4,850 s each on 16 vCPUs (AMD EPYC, Intel Xeon).", "HSE06 single point, 4 runs (166 atoms): 879 to 1,239 s each on 16 vCPUs (AMD EPYC, Intel Xeon)."]}